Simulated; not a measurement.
{"formula": "BaNiF4", "space_group": "Cmc2_1", "property": "surface energy and band edges", "of": {"face": "(1 0 0)", "termination": "BaNiF4, with BaNiF4 at 2.08 Å beneath it as cut"}, "method": {"name": "r²SCAN+U (U = 2.4 eV on Ni) on a slab", "program": "dft", "known_error": "Magnets with a gap are untested, and on ten faces of other crystals ionisation energies were on average 0.8 eV too low in r²SCAN and 0.4 eV off in HSE06, and up to 1.7 and 1.1 too low. No slab in those tests had a U."}, "notes": ["The slab was started in the crystal's magnetic order, and no other was tried at the face.", "The band edges are the crystal's own, and leave out the face's states in the gap.", "The moments are sizes, for each element's outermost atoms, however deep those lie. Each is within a sphere whose radius is about 0.4 of its atom's shortest bond, so a change in that bond at the face changes the value by that alone.", "The cut breaks 14.3 Ba–F (2.62 to 2.84 Å) and 4.8 Ni–F (2.09 Å) bonds per nm², for the two new faces together.", "With a U, the d or f electrons at a face may have several states, and no other was sought.", "The slab is bare and stoichiometric. A learned potential (PET-OMat) chose its cut and starting positions, from which r²SCAN+U relaxed it, with its middle held. A reconstruction may have been missed.", "The remaining notes are on the crystal's structure and ground state.", "In our tests on five chlorides and bromides, the gap in r²SCAN with a U was up to 1.5 eV too narrow. We have tested no fluoride, whose gap may be several eV too narrow.", "r²SCAN+U can choose the wrong magnetic order, or give one to a crystal that really has none."], "values": {"surface_energy_J_per_m2": 0.58, "ionisation_energy_eV": 6.2, "electron_affinity_eV": 1.2, "gap_at_face_eV": 4.38, "empty_surface_states_below_conduction_bottom_eV": 0.61, "tensile_surface_stress_averaged_over_directions_N_per_m": 0.9, "outer_atoms_move_out_from_slab_middle_A": {"Ni": -0.16, "F": {"least": -0.23, "greatest": 0.15}, "Ba": -0.11}, "moment_within_spheres_of_topmost_atoms_μB": {"Ni": 1.7}, "their_moment_within_spheres_in_the_crystal_μB": {"Ni": 1.73}}, "structure": {"cell": {"a": 4.171, "b": 14.468, "c": 5.801}, "sites": [["Ba", "4a", 0, 0.1453, 0], ["Ni", "4a", 0, 0.4117, 0.0376], ["F", "4a", 0, 0.0803, 0.542], ["F", "4a", 0, 0.3014, 0.2375], ["F", "4a", 0, 0.3318, 0.7663], ["F", "4a", 0, 0.4739, 0.3517]], "relaxed_in": "r²SCAN+U (U = 2.4 eV on Ni)", "starting_structure": "a measured one from the Crystallography Open Database", "slab": {"atoms": 192, "thickness_A": 16.7, "surface_cell": {"a": 5.8, "b": 28.94, "gamma": 90.0}}}, "ground_state": {"method": "r²SCAN+U", "program": "dft", "energy_above_hull_meV_per_atom": 2, "magnetic_order": "antiferromagnetic"}, "notes_on_the_results": {"notes": ["A calculation of the band edges in HSE06 failed.", "Another cut of this face gives 0.64 J/m²."]}, "run_times": {"this_property": ["The learned potential PET-OMat, first guess at the structure, which DFT may not use (24 atoms): 9 s on 4 vCPUs (AMD EPYC).", "The learned potential PET-OMat, screening and relaxations of candidate slabs, 5 runs: from 12 s (at most 96 atoms) to 4.6 min (at most 96 atoms, 11 faces) on 16 vCPUs (AMD EPYC), summing to 11 min.", "r²SCAN+U relaxation in a fixed cell, 10 runs (spin-polarised, cell with vacuum): from 45 s (48 atoms, 6 k-points, 5 steps) to 12 min (192 atoms, 3 k-points, 7 steps) on 16 vCPUs, summing to 46 min.", "r²SCAN+U single point, 18 runs (spin-polarised): from 17 s (24 atoms, 36 k-points) to 8.3 min (192 atoms, 4 k-points, cell with vacuum) on 16 vCPUs (AMD EPYC), summing to 36 min.", "r²SCAN+U single point with band energies, 5 runs (spin-polarised, cell with vacuum): from 4.3 min (72 atoms, 12 k-points, bands at 22 k-points) to 26 min (192 atoms, 4 k-points, bands at 13 k-points) on 16 vCPUs (AMD EPYC), summing to 62 min.", "r²SCAN+U single point with band energies, 2 runs (24 atoms, bands at 1 k-point, spin-polarised): 29 s (18 k-points) and 33 s (24 k-points) on 4 vCPUs (AMD EPYC).", "HSE06 single point with band energies (24 atoms, 18 k-points, bands at 3 k-points, spin-polarised): 62 s on 16 vCPUs (AMD EPYC).", "HSE06 single point, 3 runs (48 atoms, 6 k-points, spin-polarised, cell with vacuum): 47 to 54 min each on 16 vCPUs (AMD EPYC), summing to 2.5 h.", "HSE06 single point, out of memory, 2 runs (120 atoms, 3 k-points, spin-polarised, cell with vacuum): 15 to 22 s each on 16 vCPUs (AMD EPYC).", "Together these used 82 vCPU-hours.", "These runs were for 5 cuts of its faces together."]}}